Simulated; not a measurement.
{"formula": "Rb2Au3", "space_group": "Immm", "property": "electron–phonon coupling and superconductivity", "method": {"name": "Harmonic phonons and their coupling to the electrons by linear response in PBEsol, with spin–orbit coupling, and then the isotropic Eliashberg equations, with an assumed μ* of 0.13, the conventional value (arXiv:cond-mat/9604124), which we take at the phonons' root mean square energy", "program": "dft", "known_error": "In our tests on 11 heavy superconductors it gave 0.4 to 3.4 times the measured transition temperatures, and typically 0.8 times."}, "notes": ["The mesh of phonons stands for a supercell 14 Å wide. The electrons' smearing of 0.4 eV, with which the phonons were calculated, can hide a weak charge-density wave. For the sums over the Fermi surface, the phonons and their coupling were interpolated onto a much denser mesh.", "With an eighth of the points on the mesh for the Fermi surface, λ comes out within 1%. The full mesh's density of states is within 3% of the converged one. The phonons' own mesh wasn't refined. At q = (0, 0.5, 0.5) and q = (0.5, 0, 0.5) in the reciprocal axes of the cell that is given, where a distortion would double the primitive cell, the phonons are merely interpolated, so an instability there could be missed.", "A transition temperature of zero means that none was found down to 0.1 K.", "It's in PBEsol since we don't run r²SCAN's linear response with spin–orbit coupling."], "caution": "Some of these results are doubtful; see the notes after them.", "values": {"electron_phonon_coupling_lambda": 0.24, "lambda_by_the_element_that_moves": {"Rb": 0.07, "Au": 0.17}, "three_lowest_branches_share_of_lambda_percent": 44, "most_strongly_coupled_share_of_the_zone_that_gives_half_of_lambda_percent": 34, "superconducting_temperature_K": 0.0, "superconducting_temperature_at_other_mu_star_K": {"0.10": 0, "0.16": 0}, "superconducting_temperature_anisotropic_K": 0.0, "sommerfeld_coefficient_with_phonon_enhancement_mJ_per_K2_per_mol_of_formula_units": 3.1, "states_of_both_spins_at_fermi_level_per_eV_per_atom": 0.21, "plasma_energy_eV": 3.9, "root_mean_square_fermi_speed_1e6_m_per_s": 0.88, "coupling_weighted_logarithmic_mean_phonon_energy_meV": 6.5, "coupling_weighted_root_mean_square_phonon_energy_meV": 7.8, "lambda_times_mean_square_phonon_energy_meV2": 14, "phonon_energy_below_which_half_of_lambda_lies_meV": 6.4, "highest_phonon_energy_meV": 19}, "structure": {"cell": {"a": 4.98, "b": 5.512, "c": 10.625}, "sites": [["Rb", "4i", 0, 0, 0.3036], ["Au", "2b", 0, 0.5, 0.5], ["Au", "4g", 0, 0.2527, 0]], "relaxed_in": "r²SCAN", "starting_structure": "a measured one from the Crystallography Open Database"}, "ground_state": {"method": "r²SCAN", "program": "dft", "energy_above_hull_meV_per_atom": 0, "magnetic_order": "none"}, "notes_on_the_results": {"notes": ["The values aren't for the structure given, but for the one to which it relaxes again in PBEsol without spin–orbit coupling, where its volume is 3.2% smaller."]}, "run_times": {"this_property": ["PBEsol single point, 2 runs (5 atoms): 3 s (72 k-points) and 11 s (600 k-points) on 4 vCPUs.", "PBEsol relaxation, 2 runs (5 atoms): 7 s (256 k-points, 5 steps) and 14 s (600 k-points, 4 steps) on 4 vCPUs.", "PBEsol+SOC DFPT electron–phonon coupling with its ground state, Boltzmann resistivity and Eliashberg equations (5 atoms, 128 k-points, 16-point q-mesh, 3,456-point fine k- and q-mesh): 94 min on 60 vCPUs (Intel Xeon).", "Together these used 94 vCPU-hours."]}}